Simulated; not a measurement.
{"formula": "Ba2Eu2Bi2O", "space_group": "I4/mmm", "property": "magnetic ground state among collinear orders", "method": {"name": "r²SCAN+rVV10", "program": "dft", "known_error": "On compounds whose moments are Eu's in our tests, it told rightly whether a magnet has a net moment or is an antiferromagnet in 40 of 65, gave a net moment to 25 of the 51 antiferromagnets, and gave moments to all 6 that have no magnetic order. Its competing phases and elements may have used any of our builds. Put on one zero, their energies agreed within 0.13 meV per atom in nine of ten, but about one magnetic run in fifty ended in another state."}, "notes": ["The moments are spins alone, and a site's is that within a sphere whose radius is about 0.4 of its atom's shortest bond.", "The values with spin–orbit coupling rest on a further run, with no atom moved and the spins started along c. All the others leave it out.", "The polarisation is averaged over about 0.1 eV.", "r²SCAN can make the volume of a compound of divalent Eu 5% too small."], "caution": "Some of these results are doubtful; see the notes after them.", "structure": {"cell": {"a": 5.031, "c": 17.991}, "sites": [["Ba", "4e", 0, 0, 0.1662], ["Eu", "4c", 0, 0.5, 0], ["Bi", "4e", 0, 0, 0.3693], ["O", "2a", 0, 0, 0]], "relaxed_in": "r²SCAN+rVV10", "starting_structure": "a calculated one, made by putting other elements into a structure from the Materials Project or the Crystallography Open Database and relaxing it with the learned potential PET-OMat"}, "values": {"magnetic_order": "ferromagnetic", "kind_of_order_is_decided_in_this_method": false, "net_moment_μB_per_formula_unit": 13.98, "magnetisation_T": 0.72, "site_moments_μB": {"Eu": 6.69, "Bi": -0.06, "O": -0.08}, "spin_polarisation_at_fermi_level_percent": 68, "with_spin_orbit": {"sizes_of_spin_moments_μB": {"Eu": 6.66}, "net_spin_moment_μB_per_formula_unit": 13.94}, "without_it_on_the_same_k_points": {"sizes_of_spin_moments_μB": {"Eu": 6.69}, "net_spin_moment_μB_per_formula_unit": 13.97}, "list_of_orders": [{"order": "parallel spins", "energy_meV_per_magnetic_atom": 0}, {"order": "spins opposed in none of the Eu–Eu pairs at 3.56 Å, none of the bridged Eu–Eu pairs at 5.03 Å and all of the Eu–Eu pairs at 9.00 Å", "energy_meV_per_magnetic_atom": 0.3}, {"order": "spins opposed in 1/4 of the Eu–Eu pairs at 3.56 Å, half of the bridged Eu–Eu pairs at 5.03 Å and none of the Eu–Eu pairs at 9.00 Å", "energy_meV_per_magnetic_atom": 17.1}, {"order": "spins opposed in half of the Eu–Eu pairs at 3.56 Å, all of the bridged Eu–Eu pairs at 5.03 Å and half of the Eu–Eu pairs at 9.00 Å", "energy_meV_per_magnetic_atom": 29}]}, "ground_state": {"method": "r²SCAN+rVV10", "program": "dft", "energy_above_hull_meV_per_atom": 0}, "notes_on_the_results": {"notes": ["By their coarse meshes of k-points, the list's energies can be several meV off.", "The magnetic order is undecided, since the lowest states are too close to rank with confidence. One of them has opposed spins and no net moment, and the values are for another. The pairs that O bridges at over 140° are Eu–O–Eu at 5.03 Å (180°).", "This is the lowest state found from nine collinear starts. The list's distances and energies, per Eu, are from rougher runs with fewer k-points, on the structure relaxed from parallel spins. With the full k-points, and relaxed only where that promised a gain, the best other state lies 0.2 meV per Eu higher. The list leaves out further states, from +28 up.", "It isn't a half-metal: the minority spin has a gap of 0.74 eV, but the Fermi level lies 0.21 eV above it. r²SCAN puts europium's filled 4f states too high, which often closes a gap, and then makes its magnetic order and spin polarisation unreliable. In that functional the crystal's electrons nearly fill whole bands, so the real one may well be a semiconductor.", "Spin–orbit coupling takes the ground state's density of states at the Fermi level from 0.07 to 0.53 per eV per atom. So large a change may come from a sharp peak, and is then unreliable.", "r²SCAN+rVV10 can choose the wrong magnetic order in a metal."]}}